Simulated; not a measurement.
{"series": "The ions of TaCl₃₋ₙ(NH2)ₙ, in the gas", "what_changes": "the number of Cl ligands that NH2 replaces, n", "about": "These values are gathered from the members' own records, and the series may have further members that aren't given here. A pair of members is compared in the methods that have both. The methods disagree on it if two put it in opposite orders, each by more than any stated margin, and it's otherwise too close to tell if one is within that margin. Signs are counted likewise. A percentage is null where the mean size is within the margin. Agreement between methods doesn't show that they're right.", "quantities": [{"quantity": "the vertical ionisation energy, in eV", "methods_and_checks": ["Single points in PySCF, in a triple-zeta basis with diffuse functions (quadruple zeta for CCSD(T)), on ωB97X-D3(BJ) structures, with a shared spin–orbit shift and, unless the value is vertical, zero-point energy. A member may never have been made. The check that follows covers only the members that are marked as within it. On 24 measured vertical ionisation energies of transition metals' compounds (d⁰ and d¹⁰ halides and oxides, metallocenes and two carbonyls), ωB97M-V is off by a mean of 0.22 eV (2.3%), which passes the limit of 5% that was set beforehand, as do its trends."], "members": [{"member": "TaCl3", "note": "The methods disagree on the spin of TaCl3: the triplet is lower in PBE0-D3(BJ), by up to 0.03 eV. The relaxed TaCl3 is taken as the singlet in every method. In ωB97M-V, TaCl3 is a mixture of spins (⟨S²⟩ is 0.43, against 0.00 for a pure singlet), and no energy is corrected for that.", "ωB97M-V": 7.82, "PBE0-D3(BJ)": 7.65, "r²SCAN-D4": 7.6, "B2GP-PLYP-D3(BJ)": 7.61, "CCSD(T)": 7.68}, {"member": "TaCl2(NH2)", "note": "The methods disagree on the spin of TaCl2(NH2): the triplet is lower in PBE0-D3(BJ), by up to 0.06 eV. The relaxed TaCl2(NH2) is taken as the singlet in every method. In ωB97M-V, TaCl2(NH2) is a mixture of spins (⟨S²⟩ is 0.53, against 0.00 for a pure singlet), and no energy is corrected for that.", "ωB97M-V": 7.53, "PBE0-D3(BJ)": 7.4, "r²SCAN-D4": 7.39, "B2GP-PLYP-D3(BJ)": 7.37, "CCSD(T)": 7.43}, {"member": "Ta(NH2)3", "ωB97M-V": 5.89, "PBE0-D3(BJ)": 5.72, "r²SCAN-D4": 5.61, "B2GP-PLYP-D3(BJ)": 5.82, "CCSD(T)": 5.92}], "agreement": {"margin": 0.05, "all methods": {"on_each_member's_sign": {"agree": 3, "disagree": 0}, "on_each_pair's_order": {"agree": 3, "disagree": 0}}, "PBE0-D3(BJ) against ωB97M-V": {"on_each_member's_sign": {"agree": 3, "disagree": 0}, "on_each_pair's_order": {"agree": 3, "disagree": 0}, "mean_difference": -0.157, "mean_absolute_difference_as_percent_of_the_mean_size": 2.2, "mean_absolute_difference_in_changes_between_members_as_percent_of_their_mean_size": 2.1}, "r²SCAN-D4 against ωB97M-V": {"on_each_member's_sign": {"agree": 3, "disagree": 0}, "on_each_pair's_order": {"agree": 3, "disagree": 0}, "mean_difference": -0.213, "mean_absolute_difference_as_percent_of_the_mean_size": 3.0, "mean_absolute_difference_in_changes_between_members_as_percent_of_their_mean_size": 7.3}, "B2GP-PLYP-D3(BJ) against ωB97M-V": {"on_each_member's_sign": {"agree": 3, "disagree": 0}, "on_each_pair's_order": {"agree": 3, "disagree": 0}, "mean_difference": -0.147, "mean_absolute_difference_as_percent_of_the_mean_size": 2.1, "mean_absolute_difference_in_changes_between_members_as_percent_of_their_mean_size": 7.3}, "CCSD(T) against ωB97M-V": {"on_each_member's_sign": {"agree": 3, "disagree": 0}, "on_each_pair's_order": {"agree": 3, "disagree": 0}, "mean_difference": -0.07, "mean_absolute_difference_as_percent_of_the_mean_size": 1.3, "mean_absolute_difference_in_changes_between_members_as_percent_of_their_mean_size": 8.8}}}, {"quantity": "the adiabatic ionisation energy, in eV", "methods_and_checks": ["Single points in PySCF, in a triple-zeta basis with diffuse functions (quadruple zeta for CCSD(T)), on ωB97X-D3(BJ) structures, with a shared spin–orbit shift and, unless the value is vertical, zero-point energy. A member may never have been made. Each ion has the lowest form that any start reached. Other isomers weren't searched for, and may lie lower. The check that follows covers only the members that are marked as within it. On 23 measured adiabatic ionisation energies of transition metals' compounds (small oxides, carbonyls, Cp compounds and three monofluorides), ωB97M-V is off by a mean of 0.22 eV (2.9%), which passes the limit of 5% that was set beforehand, as do its trends."], "members": [{"member": "TaCl3", "note": "The methods disagree on the spin of TaCl3: the triplet is lower in PBE0-D3(BJ), by up to 0.03 eV. The relaxed TaCl3 is taken as the singlet in every method. In ωB97M-V, TaCl3 is a mixture of spins (⟨S²⟩ is 0.43, against 0.00 for a pure singlet), and no energy is corrected for that.", "ωB97M-V": 7.69, "PBE0-D3(BJ)": 7.52, "r²SCAN-D4": 7.49, "B2GP-PLYP-D3(BJ)": 7.5, "CCSD(T)": 7.59}, {"member": "TaCl2(NH2)", "note": "The methods disagree on the spin of TaCl2(NH2): the triplet is lower in PBE0-D3(BJ), by up to 0.06 eV. The relaxed TaCl2(NH2) is taken as the singlet in every method. In ωB97M-V, TaCl2(NH2) is a mixture of spins (⟨S²⟩ is 0.53, against 0.00 for a pure singlet), and no energy is corrected for that.", "ωB97M-V": 7.01, "PBE0-D3(BJ)": 6.86, "r²SCAN-D4": 6.84, "B2GP-PLYP-D3(BJ)": 6.85, "CCSD(T)": 6.91}, {"member": "Ta(NH2)3", "ωB97M-V": 5.64, "PBE0-D3(BJ)": 5.44, "r²SCAN-D4": 5.33, "B2GP-PLYP-D3(BJ)": 5.58, "CCSD(T)": 5.69}], "agreement": {"margin": 0.05, "all methods": {"on_each_member's_sign": {"agree": 3, "disagree": 0}, "on_each_pair's_order": {"agree": 3, "disagree": 0}}, "PBE0-D3(BJ) against ωB97M-V": {"on_each_member's_sign": {"agree": 3, "disagree": 0}, "on_each_pair's_order": {"agree": 3, "disagree": 0}, "mean_difference": -0.173, "mean_absolute_difference_as_percent_of_the_mean_size": 2.6, "mean_absolute_difference_in_changes_between_members_as_percent_of_their_mean_size": 2.4}, "r²SCAN-D4 against ωB97M-V": {"on_each_member's_sign": {"agree": 3, "disagree": 0}, "on_each_pair's_order": {"agree": 3, "disagree": 0}, "mean_difference": -0.227, "mean_absolute_difference_as_percent_of_the_mean_size": 3.3, "mean_absolute_difference_in_changes_between_members_as_percent_of_their_mean_size": 6.8}, "B2GP-PLYP-D3(BJ) against ωB97M-V": {"on_each_member's_sign": {"agree": 3, "disagree": 0}, "on_each_pair's_order": {"agree": 3, "disagree": 0}, "mean_difference": -0.137, "mean_absolute_difference_as_percent_of_the_mean_size": 2.0, "mean_absolute_difference_in_changes_between_members_as_percent_of_their_mean_size": 6.3}, "CCSD(T) against ωB97M-V": {"on_each_member's_sign": {"agree": 3, "disagree": 0}, "on_each_pair's_order": {"agree": 3, "disagree": 0}, "mean_difference": -0.05, "mean_absolute_difference_as_percent_of_the_mean_size": 1.2, "mean_absolute_difference_in_changes_between_members_as_percent_of_their_mean_size": 7.3}}}, {"quantity": "the adiabatic electron affinity, in eV", "methods_and_checks": ["Single points in PySCF, in a triple-zeta basis with diffuse functions (quadruple zeta for CCSD(T)), on ωB97X-D3(BJ) structures, with a shared spin–orbit shift and, unless the value is vertical, zero-point energy. A member may never have been made. Each ion has the lowest form that any start reached. Other isomers weren't searched for, and may lie lower. The check that follows covers only the members that are marked as within it. On 36 measured adiabatic electron affinities of transition metals' compounds (mostly oxides and carbonyls, with only two halides), ωB97M-V is off by a mean of 0.20 eV (9.8%), which passes the limit of 12% that was set beforehand, as do its trends."], "members": [{"member": "TaCl3", "note": "The methods disagree on the spin of TaCl3: the triplet is lower in PBE0-D3(BJ), by up to 0.03 eV. The relaxed TaCl3 is taken as the singlet in every method. In ωB97M-V, TaCl3 is a mixture of spins (⟨S²⟩ is 0.43, against 0.00 for a pure singlet), and no energy is corrected for that. Its own record has more doubts.", "ωB97M-V": 1.27, "PBE0-D3(BJ)": 1.42, "r²SCAN-D4": 1.28, "B2GP-PLYP-D3(BJ)": 1.24, "CCSD(T)": 1.3}, {"member": "TaCl2(NH2)", "note": "The methods disagree on the spin of TaCl2(NH2): the triplet is lower in PBE0-D3(BJ), by up to 0.06 eV. The relaxed TaCl2(NH2) is taken as the singlet in every method. The methods disagree on the spin of TaCl2(NH2)⁻: the quartet is lower in PBE0-D3(BJ) and r²SCAN-D4, by up to 0.06 eV. The relaxed TaCl2(NH2)⁻ is taken as the doublet in every method. Its own record has more doubts.", "ωB97M-V": 0.83, "PBE0-D3(BJ)": 0.81, "r²SCAN-D4": 0.73, "B2GP-PLYP-D3(BJ)": 0.91, "CCSD(T)": 1.02}, {"member": "Ta(NH2)3", "note": "In ωB97M-V the anion lies above the neutral and a free electron, so it's at best metastable. Ta(NH2)3⁻ holds its electron so weakly that more diffuse functions might bind it markedly more. In the reference determinant of CCSD(T), Ta(NH2)3⁻ is a mixture of spins (⟨S²⟩ is 1.12, against 0.75 for a pure doublet), which makes CCSD(T) and B2GP-PLYP-D3(BJ) less sure.", "ωB97M-V": -0.11, "PBE0-D3(BJ)": 0.04, "r²SCAN-D4": 0.05, "B2GP-PLYP-D3(BJ)": -0.19, "CCSD(T)": 0.05}], "agreement": {"margin": 0.05, "all methods": {"on_each_member's_sign": {"agree": 2, "disagree": 0, "too_close_to_tell": 1}, "on_each_pair's_order": {"agree": 3, "disagree": 0}}, "PBE0-D3(BJ) against ωB97M-V": {"on_each_member's_sign": {"agree": 2, "disagree": 0, "too_close_to_tell": 1}, "on_each_pair's_order": {"agree": 3, "disagree": 0}, "mean_difference": 0.0933, "mean_absolute_difference_as_percent_of_the_mean_size": 14.5, "mean_absolute_difference_in_changes_between_members_as_percent_of_their_mean_size": 12.3}, "r²SCAN-D4 against ωB97M-V": {"on_each_member's_sign": {"agree": 2, "disagree": 0, "too_close_to_tell": 1}, "on_each_pair's_order": {"agree": 3, "disagree": 0}, "mean_difference": 0.0233, "mean_absolute_difference_as_percent_of_the_mean_size": 12.2, "mean_absolute_difference_in_changes_between_members_as_percent_of_their_mean_size": 18.8}, "B2GP-PLYP-D3(BJ) against ωB97M-V": {"on_each_member's_sign": {"agree": 3, "disagree": 0}, "on_each_pair's_order": {"agree": 3, "disagree": 0}, "mean_difference": -0.01, "mean_absolute_difference_as_percent_of_the_mean_size": 8.6, "mean_absolute_difference_in_changes_between_members_as_percent_of_their_mean_size": 11.6}, "CCSD(T) against ωB97M-V": {"on_each_member's_sign": {"agree": 2, "disagree": 0, "too_close_to_tell": 1}, "on_each_pair's_order": {"agree": 3, "disagree": 0}, "mean_difference": 0.127, "mean_absolute_difference_as_percent_of_the_mean_size": 17.2, "mean_absolute_difference_in_changes_between_members_as_percent_of_their_mean_size": 11.6}}}, {"quantity": "the peak of the total cross section for ionisation by electrons, in Å²", "methods_and_checks": ["The binary-encounter-Bethe (BEB) model, on PySCF's Hartree–Fock orbitals with its threshold moved to DFT's ionisation energy, or on G₀W₀'s levels from ωB97X-D3(BJ). Both have core potentials beyond Ne. On 1 measured peak cross section of a transition metal's compound, BEB on Hartree–Fock's levels is off by 0.30 Å² (2.0%), but that is too few to judge."], "members": [{"member": "TaCl3", "note": "The methods disagree on the spin of TaCl3: the triplet is lower in PBE0-D3(BJ), by up to 0.03 eV. The relaxed TaCl3 is taken as the singlet in every method. In ωB97M-V, TaCl3 is a mixture of spins (⟨S²⟩ is 0.43, against 0.00 for a pure singlet), and no energy is corrected for that.", "BEB on Hartree–Fock's levels": 13.6, "BEB on G₀W₀'s levels": 15.2}, {"member": "TaCl2(NH2)", "note": "The methods disagree on the spin of TaCl2(NH2): the triplet is lower in PBE0-D3(BJ), by up to 0.06 eV. The relaxed TaCl2(NH2) is taken as the singlet in every method. In ωB97M-V, TaCl2(NH2) is a mixture of spins (⟨S²⟩ is 0.53, against 0.00 for a pure singlet), and no energy is corrected for that.", "BEB on Hartree–Fock's levels": 13.6, "BEB on G₀W₀'s levels": 15.3}, {"member": "Ta(NH2)3", "BEB on Hartree–Fock's levels": 13.9, "BEB on G₀W₀'s levels": 15.9}], "agreement": {"BEB on G₀W₀'s levels against BEB on Hartree–Fock's levels": {"on_each_member's_sign": {"agree": 3, "disagree": 0}, "on_each_pair's_order": {"agree": 2, "disagree": 0, "too_close_to_tell": 1}, "mean_difference": 1.77, "mean_absolute_difference_as_percent_of_the_mean_size": 12.9, "mean_absolute_difference_in_changes_between_members_as_percent_of_their_mean_size": 133.3}}}, {"quantity": "the mean static electronic polarisability, in Å³", "methods_and_checks": ["ωB97M-V without its VV10 term, in PySCF, with all electrons in x2c-TZVPPall and diffuse functions. The polarisability is the electronic part alone, from the dipole in small static fields. The check that follows covers only the members that are marked as within it. On 16 measured polarisabilities (of hydrides, halides, three metallocenes and OsO4), ωB97M-V is off by a mean of 0.31 Å³ (3.6%), which passes the limit of 6% that was set beforehand, as do its trends."], "members": [{"member": "TaCl3", "note": "The methods disagree on the spin of TaCl3: the triplet is lower in PBE0-D3(BJ), by up to 0.03 eV. The relaxed TaCl3 is taken as the singlet in every method. In ωB97M-V, TaCl3 is a mixture of spins (⟨S²⟩ is 0.43, against 0.00 for a pure singlet), and no energy is corrected for that.", "ωB97M-V": 13.2}, {"member": "TaCl2(NH2)", "note": "The methods disagree on the spin of TaCl2(NH2): the triplet is lower in PBE0-D3(BJ), by up to 0.06 eV. The relaxed TaCl2(NH2) is taken as the singlet in every method. In ωB97M-V, TaCl2(NH2) is a mixture of spins (⟨S²⟩ is 0.53, against 0.00 for a pure singlet), and no energy is corrected for that.", "ωB97M-V": 12.7}, {"member": "Ta(NH2)3", "ωB97M-V": 13.5}]}]}